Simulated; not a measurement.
{"formula": "NaLaNiWO6", "space_group": "P2_1/m", "property": "magnetic ordering temperature, exchange couplings and magnons", "method": {"name": "r²SCAN+U (U = 2.4 eV on Ni and 3 eV on W) fit to collinear orders' energies, with a classical Monte Carlo", "program": "The DFT code and UppASD 6.0.2", "known_error": "On oxides and fluorides with a U it was mostly too low, and came within a quarter of the measured ordering temperature for 7 of 9 in our first test but only 1 of 11 in a second, where it gave 0.1 to 2 times the measured one, and it was far too high for a ferromagnetic iodide."}, "notes": ["The couplings are from the energies of collinear orders, with the relaxed crystal held. 21 runs were made, in cells of up to 40 atoms. The k-meshes have 16 to 36 points.", "The magnons are from linear spin-wave theory without anisotropy.", "The Curie–Weiss temperature is much rougher than an ordering temperature, and can have the wrong sign where couplings compete.", "A coupling's neighbours are the number of such pairs that an atom of its first site has, on average.", "With the same couplings, quantum spins S would have mean-field and Curie–Weiss temperatures (S + 1)/S times as large as these classical ones.", "With a U the couplings and magnons may still be too strong. Classical spins order too low, which can hide that in the temperature.", "The values leave out spin–orbit coupling.", "The remaining notes are on the crystal's structure and ground state.", "In our tests on oxides of divalent Mn or Ni, the gap in r²SCAN with a U was mostly too narrow, by up to 1.8 eV.", "With spin–orbit coupling a gap in r²SCAN+U is usually too narrow, so it needn't be nearer the real one than the gap without.", "r²SCAN+U can choose the wrong magnetic order, or give one to a crystal that really has none."], "caution": "The crystal's structure or ground state is in some doubt; see the notes after the results.", "values": {"neel_temperature_K": 21, "mean_field_temperature_K": 26, "curie_weiss_temperature_K": -23, "model_keeps_the_order": true, "magnon_bandwidth_meV": 7.2, "fastest_magnon_speed_km_per_s": 4.6, "slowest_magnon_speed_km_per_s": 3.4, "mean_spins_with_what_they_induce_μB": {"Ni": 2.0}, "chief_couplings": [{"pair": "Ni–Ni", "distance_Å": 5.48, "neighbours": 2, "spins": "opposed", "J_meV": -0.66}, {"pair": "Ni–Ni", "distance_Å": 5.5, "neighbours": 2, "spins": "parallel", "J_meV": 0.02}, {"pair": "Ni–Ni", "distance_Å": 5.52, "neighbours": 4, "spins": "half opposed", "J_meV": -0.11}, {"pair": "Ni–Ni", "distance_Å": 5.56, "neighbours": 2, "spins": "parallel", "J_meV": 0.24}, {"pair": "Ni–Ni", "distance_Å": 5.56, "neighbours": 2, "spins": "opposed", "J_meV": 0.09}, {"pair": "Ni–Ni", "distance_Å": 7.8, "neighbours": 4, "spins": "opposed", "J_meV": -0.7}, {"pair": "Ni–Ni", "distance_Å": 7.84, "neighbours": 2, "spins": "opposed", "J_meV": -1.05}]}, "structure": {"cell": {"a": 5.529, "b": 5.503, "c": 7.837, "beta": 90.24}, "sites": [["Na", "2e", 0.2344, 0.25, 0.5], ["La", "2e", 0.2513, 0.25, -0.0014], ["Ni", "2e", 0.7476, 0.25, 0.7471], ["W", "2e", 0.7503, 0.25, 0.2707], ["O", "2e", 0.6661, 0.25, 0.4933], ["O", "2e", 0.8235, 0.25, 0.0069], ["O", "4f", 0.0148, 0.5058, 0.7192], ["O", "4f", 0.4914, 0.51, 0.7998]], "relaxed_in": "r²SCAN+U (U = 2.4 eV on Ni and 3 eV on W)", "starting_structure": "a calculated one from the Open Quantum Materials Database"}, "ground_state": {"method": "r²SCAN+U", "program": "dft", "energy_above_hull_meV_per_atom": 0, "magnetic_order": "antiferromagnetic"}, "notes_on_the_results": {"notes": ["They are fitted to E = −Σ J e·e over pairs of unit vectors, so a positive J favours parallel spins. There are 8 couplings, out to 7.8 Å, which take in those of longer bonds. The fit misses the energies by 0.01 meV per spin, where those energies span 6.3 meV per spin.", "All of one atom's couplings add up to: Ni +6.63 meV. In such a sum each counts as positive where it favours this order. In the model, parallel spins lie 6.3 meV per spin above this order, with the structure held.", "In the model this order is stable against every small turn, so no spiral, canting or other order lies lower.", "The remaining notes are on the crystal's structure and ground state.", "The ground state's band edges weren't searched for again with spin–orbit coupling, so its gap with that may be too wide."]}, "run_times": {"this_property": ["r²SCAN+U single point, 19 runs (40 atoms, spin-polarised): from 13 s to 31 s (both of those: 16 k-points) on 16 vCPUs (AMD EPYC), summing to 5.7 min.", "r²SCAN+U single point, 2 runs (20 atoms, 36 k-points, spin-polarised): 17 to 31 s each on 4 vCPUs (AMD EPYC).", "UppASD, classical Heisenberg Monte Carlo temperature scan with the model's ground state and spin waves (4 spins and 36 couplings per cell, supercells of some thousands of spins): 16 s on 16 vCPUs (AMD EPYC).", "Together these used 99 vCPU-minutes."]}}